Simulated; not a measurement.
{"formula": "Cu3Mg(OH)6Cl2", "space_group": "P-3m1", "property": "band gap", "method": {"name": "HSE06, without phonons or spin–orbit coupling", "program": "dft", "known_error": "In our tests on nine magnetic oxides of copper, HSE06's gap was always wider than the measured one, by 1.4 eV on average."}, "notes": ["The least direct gap is taken within one spin.", "Excitations within a partly filled d shell can absorb light far below this gap.", "The remaining notes are on the crystal's structure and ground state.", "r²SCAN+rVV10 can choose the wrong magnetic order, or give one to a crystal that really has none."], "caution": "The crystal's structure or ground state is in some doubt; see the notes after the results.", "structure": {"cell": {"a": 6.196, "c": 5.717}, "sites": [["Cu", "3e", 0.5, 0, 0], ["Mg", "1a", 0, 0, 0], ["O", "6i", 0.1753, 0.8247, 0.1586], ["H", "6i", 0.2, 0.8, 0.3226], ["Cl", "2d", "1/3", "2/3", 0.628]], "relaxed_in": "r²SCAN+rVV10", "starting_structure": "a measured one from the Crystallography Open Database"}, "values": {"band_gap_eV": 3.81, "gap_type": "between opposite spins", "valence_top_at": "Γ", "conduction_bottom_at": "M", "least_direct_gap_eV": 4.04, "least_direct_gap_at": "M", "sizes_of_the_largest_moments_within_atomic_spheres_μB": {"Cu": 0.76}}, "ground_state": {"method": "r²SCAN+rVV10", "program": "dft", "energy_above_hull_meV_per_atom": 0, "band_gap_eV": 1.3, "magnetic_order": "ferromagnetic", "kind_of_order_is_decided_in_this_method": false}, "notes_on_the_results": {"notes": ["The valence top is in the majority spin, and the conduction bottom in the other.", "The remaining notes are on the crystal's structure and ground state.", "The magnetic order is undecided, since the lowest states are too close to rank with confidence."]}, "run_times": {"this_property": ["HSE06 single point (18 atoms, 48 k-points, spin-polarised): 24 s on 16 vCPUs (AMD EPYC)."]}}